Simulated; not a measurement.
{"formula": "MgZrRhGa", "space_group": "F-43m", "property": "plasma frequency and Fermi velocity", "method": {"name": "r²SCAN", "program": "The DFT code and BoltzTraP2 26.3.1", "known_error": "In our tests on 28 metals, its plasma frequencies missed the measured ones by 13% in the median and were mostly too high, most of all in the magnets Fe and FeSn, at 1.7 and 2.6 times the measured."}, "notes": ["BoltzTraP2 interpolated the bands from 104 irreducible k-points. The sums over the Fermi surface are at 300 K, without spin–orbit coupling. The plasma frequency is Drude's, unscreened. All electrons are taken to have one mean free path λ, which isn't calculated. Correlations that make electrons heavier are left out."], "structure": {"cell": {"a": 6.478}, "sites": [["Mg", "4a", 0, 0, 0], ["Zr", "4b", 0.5, 0.5, 0.5], ["Rh", "4c", 0.25, 0.25, 0.25], ["Ga", "4d", 0.75, 0.75, 0.75]], "relaxed_in": "r²SCAN", "starting_structure": "a calculated one from the Alexandria database"}, "values": {"plasma_frequency_eV": 3.77, "rms_fermi_velocity_1e5_m_per_s": 4.07, "resistivity_times_mean_free_path_1e-16_ohm_m2": 15.2}, "ground_state": {"method": "r²SCAN", "program": "dft", "energy_above_hull_meV_per_atom": 100, "magnetic_order": "none"}, "notes_on_the_results": {"notes": ["On their own k-mesh, these sums have 0.56 states per eV and atom at the Fermi level."]}, "run_times": {"this_property": ["r²SCAN single point with band energies, 3 runs (4 atoms, 9×9×9 k-mesh): from 8 s (bands at 47 k-points) to 11 s (bands at 104 k-points) on 4 vCPUs, summing to 28 s.", "BoltzTraP2, band interpolation and Boltzmann transport, 2 runs (4 atoms, 3 bands): 5 s (47 irreducible k-points) and 6 s (104 irreducible k-points) on 4 vCPUs (Intel Xeon).", "Together these used 2.6 vCPU-minutes."]}}